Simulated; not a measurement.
{"material": "amorphous Al₂Mg₂O₅ on Si", "family": "amorphous insulators on silicon, germanium and other cubic channels", "design": {"channel": "Si", "host": "Al", "guest": "Mg", "share": 0.5, "nitrogen": 0}, "what": "one periodic stack of amorphous Al₂Mg₂O₅ and Si(001), with two interfaces", "formula": "Al32Mg32O96Si88", "method": "A stack is periodic, with two abrupt interfaces on Si(001), and has no native oxide, interlayer, hydrogen or fixed charge. The insulator has just enough extra anions to take the electrons of the faces' cut bonds. The insulator was melted and quenched between the faces by the learned potential PET-MAD, with every mass set to 25 u, under restraints that keep the channel whole, its back bonds free of anions, the anions apart and the film unpolarised. Then r²SCAN relaxed it for up to about eight steps at one k-point, with the channel's inner planes held, and lined up the two sides by the potentials at their atoms. The insulator's edges are medians over 6 cells of the glass alone, which PET-MAD quenched and r²SCAN relaxed. They are from PBE0 with 1/ε∞ of exact exchange, in one snapshot of PET-MAD's zero-point and 300 K vibrations. The channel's edges are HSE06's at r²SCAN's lattice, with the valence edge raised as spin–orbit coupling raises r²SCAN's. The code is our DFT code, but for the channel's lattice and spin–orbit shift and the glass's ε∞, which are VASP's.", "check_against_measurements": {"summary": "This method failed its check, against internal photoemission from one group on 12 channels and photoemission from seven groups on silicon. Between channels, a change in the insulator's conduction edge over the channel's valence edge was 0.68 eV off (root mean square), where 0.5 was allowed and predicting no change gives 0.70. A change of insulator was 0.69 eV off for electrons, against 0.64, and 0.87 for holes, against 0.92. Without silica, both were about twice as far off as predicting no change. Against internal photoemission, the conduction edges of insulators other than silica lay 0.5 eV too low on silicon, on average, and 0.5 eV too high on germanium. Barriers for holes were 0.7 eV too high on average, and Al₂O₃'s and HfO₂'s on silicon 0.9 to 2.3 eV too high. Nine of the alloy channels weren't compared, SiGe among them. The channel's gap, which the barrier for electrons subtracts, is unchecked, as are the density, the permittivity and the bonds.", "properties": {}}, "caveats": ["The potential feels no long-range field, and it sets where the ions near the interface end up, and so the interface's dipole. Melting eight pairs again in r²SCAN moved their mean barriers by up to 0.7 eV, and the standard errors leave that out.", "A stack has a gap if r²SCAN gives it over 0.3 eV at its one k-point. The others are averaged in, and the mean is unsound if they are the majority.", "By our own rule, a cell is partly crystallised if its cations' strongest Bragg peak is over half a perfect crystal's. Glassy ones have 0.15 to 0.4 of it, and some lie between.", "The hybrid's gaps of these glasses can miss those of real films by about 2 eV either way. Silica's is 9.9 eV against a measured 8.9 (Afanas'ev and Stesmans, 2000)."], "against_photoemission": "This very pair wasn't compared. In the check's Al₂O₃ on Si, the insulator's conduction edge over the channel's valence edge is 1.37 eV below the median of 4 series of measurements (whose values span 0.6 eV), and the barrier for holes is 1.87 eV above the median of 6 series of measurements (whose values span 1.0 eV). In the check's Al₂Hf₂O₇ on Si, the insulator's conduction edge over the channel's valence edge is 0.76 eV below one group's measured value, and the barrier for holes is 1.77 eV above one group's measured value. In the check's AlLaO₃ on Si, the insulator's conduction edge over the channel's valence edge is within 0.1 eV of one group's measured value, and the barrier for holes is 0.36 eV above what follows from that group's gap of the insulator. In the check's MgO on Si, the insulator's conduction edge over the channel's valence edge is 0.80 eV below one group's measured value, and the barrier for holes is 0.31 eV above what follows from that group's gap of the insulator. This design may miss by another amount.", "this_stack": {"electron_barrier_ev": 1.676, "hole_barrier_ev": 3.799, "r2scan_gap_at_one_k_point_ev": 1.298}, "mean_of_all_stacks": {"electron_barrier_ev": 1.534, "hole_barrier_ev": 3.94, "percent_with_a_gap": 100.0}, "partly_crystallised": false, "strongest_bragg_peak_of_the_cations": 0.178, "mean_atom_of_the_channel_faces": {"bonds_to_insulator_anions": 2.0, "bonds_to_insulator_cations": 0.125, "bonds_along_the_face": 0.0, "share_with_under_four_bonds": 0.0}, "largest_force_left_ev_angstrom": 0.112, "quench_ps": 13.8, "structure_from_learned_potential": {"lattice_angstrom": [[10.88, 0.0, 0.0], [0.0, 10.88, 0.0], [0.0, 0.0, 31.99]], "sites_fractional": [["Si", 0.9643, 0.9873, 0.4242], ["Si", 0.2786, 0.2596, 0.4268], ["Si", 0.9875, 0.4903, 0.4163], ["Si", 0.2736, 0.7791, 0.4257], ["Si", 0.4843, 0.9876, 0.4212], ["Si", 0.7741, 0.2863, 0.4311], ["Si", 0.4723, 0.4821, 0.4268], ["Si", 0.7854, 0.7583, 0.4248], ["Si", 0.1312, 0.3657, 0.3839], ["Si", 0.3803, 0.1285, 0.3793], ["Si", 0.1215, 0.8824, 0.3858], ["Si", 0.3715, 0.6276, 0.3837], ["Si", 0.6247, 0.3797, 0.3865], ["Si", 0.8622, 0.132, 0.3842], ["Si", 0.6305, 0.8679, 0.3859], ["Si", 0.8776, 0.6271, 0.3759], ["Si", 0.9993, 0.2464, 0.3412], ["Si", 0.2473, 0.0019, 0.3404], ["Si", 0.0075, 0.756, 0.3392], ["Si", 0.2487, 0.4995, 0.3409], ["Si", 0.5068, 0.2552, 0.3401], ["Si", 0.7451, 0.0005, 0.3411], ["Si", 0.5027, 0.7481, 0.3413], ["Si", 0.7445, 0.4997, 0.3395], ["Si", 0.125, 0.125, 0.2976], ["Si", 0.375, 0.375, 0.2976], ["Si", 0.125, 0.625, 0.2976], ["Si", 0.375, 0.875, 0.2976], ["Si", 0.625, 0.125, 0.2976], ["Si", 0.875, 0.375, 0.2976], ["Si", 0.625, 0.625, 0.2976], ["Si", 0.875, 0.875, 0.2976], ["Si", 0.0, 0.0, 0.2551], ["Si", 0.25, 0.25, 0.2551], ["Si", 0.0, 0.5, 0.2551], ["Si", 0.25, 0.75, 0.2551], ["Si", 0.5, 0.0, 0.2551], ["Si", 0.75, 0.25, 0.2551], ["Si", 0.5, 0.5, 0.2551], ["Si", 0.75, 0.75, 0.2551], ["Si", 0.125, 0.375, 0.2126], ["Si", 0.375, 0.125, 0.2126], ["Si", 0.125, 0.875, 0.2126], ["Si", 0.375, 0.625, 0.2126], ["Si", 0.625, 0.375, 0.2126], ["Si", 0.875, 0.125, 0.2126], ["Si", 0.625, 0.875, 0.2126], ["Si", 0.875, 0.625, 0.2126], ["Si", 0.0, 0.25, 0.17], ["Si", 0.25, 0.0, 0.17], ["Si", 0.0, 0.75, 0.17], ["Si", 0.25, 0.5, 0.17], ["Si", 0.5, 0.25, 0.17], ["Si", 0.75, 0.0, 0.17], ["Si", 0.5, 0.75, 0.17], ["Si", 0.75, 0.5, 0.17], ["Si", 0.125, 0.125, 0.1275], ["Si", 0.375, 0.375, 0.1275], ["Si", 0.125, 0.625, 0.1275], ["Si", 0.375, 0.875, 0.1275], ["Si", 0.625, 0.125, 0.1275], ["Si", 0.875, 0.375, 0.1275], ["Si", 0.625, 0.625, 0.1275], ["Si", 0.875, 0.875, 0.1275], ["Si", 0.003, 0.9985, 0.0876], ["Si", 0.2521, 0.2469, 0.0823], ["Si", 0.0034, 0.4972, 0.0823], ["Si", 0.2549, 0.7464, 0.0844], ["Si", 0.501, 0.9975, 0.0822], ["Si", 0.7528, 0.2486, 0.0838], ["Si", 0.5078, 0.4939, 0.0852], ["Si", 0.7522, 0.7486, 0.0848], ["Si", 0.1295, 0.3732, 0.0369], ["Si", 0.3759, 0.1182, 0.0373], ["Si", 0.1294, 0.8798, 0.0456], ["Si", 0.3876, 0.621, 0.0431], ["Si", 0.6344, 0.3746, 0.0395], ["Si", 0.8831, 0.1201, 0.0441], ["Si", 0.6296, 0.8694, 0.0399], ["Si", 0.88, 0.6292, 0.0413], ["Si", 0.0219, 0.2165, 0.998], ["Si", 0.2252, 0.0064, 0.9954], ["Si", 0.9932, 0.777, 0.0022], ["Si", 0.29, 0.4782, 0.9997], ["Si", 0.4903, 0.2653, 0.998], ["Si", 0.7827, 0.9749, 0.0019], ["Si", 0.5289, 0.7207, 0.9975], ["Si", 0.7421, 0.5229, 0.9974], ["O", 0.0011, 0.5948, 0.6911], ["O", 0.7544, 0.0908, 0.6312], ["O", 0.7929, 0.2685, 0.5651], ["O", 0.3306, 0.9465, 0.7928], ["Al", 0.6882, 0.2991, 0.8622], ["Al", 0.9164, 0.0073, 0.7472], ["Mg", 0.9695, 0.7119, 0.8209], ["O", 0.7249, 0.1501, 0.8855], ["Al", 0.7933, 0.8155, 0.8784], ["Mg", 0.7254, 0.0728, 0.8225], ["O", 0.516, 0.5377, 0.4727], ["Mg", 0.3447, 0.0161, 0.5972], ["O", 0.8277, 0.8354, 0.8231], ["O", 0.7427, 0.045, 0.9584], ["O", 0.7323, 0.4835, 0.7349], ["Al", 0.0591, 0.0832, 0.5854], ["O", 0.5375, 0.2213, 0.9511], ["O", 0.5759, 0.0186, 0.7939], ["Mg", 0.8909, 0.0985, 0.9173], ["O", 0.1875, 0.963, 0.5064], ["O", 0.8867, 0.8753, 0.9852], ["O", 0.9952, 0.0733, 0.4636], ["Mg", 0.1798, 0.8804, 0.7679], ["Al", 0.489, 0.4211, 0.8424], ["Mg", 0.3512, 0.0284, 0.4963], ["Mg", 0.6155, 0.6342, 0.7214], ["O", 0.4869, 0.876, 0.6123], ["Al", 0.2984, 0.5067, 0.5886], ["O", 0.5047, 0.0325, 0.685], ["O", 0.4894, 0.8026, 0.7147], ["Al", 0.0359, 0.5767, 0.5832], ["O", 0.8614, 0.3392, 0.6612], ["O", 0.2883, 0.1125, 0.8565], ["O", 0.268, 0.5476, 0.9552], ["O", 0.3707, 0.5049, 0.8686], ["Mg", 0.4741, 0.8305, 0.7831], ["O", 0.0245, 0.8866, 0.735], ["Mg", 0.4411, 0.248, 0.5856], ["O", 0.508, 0.0562, 0.4651], ["O", 0.3697, 0.8082, 0.8801], ["Mg", 0.8931, 0.0003, 0.6544], ["O", 0.1075, 0.3136, 0.8236], ["Al", 0.2353, 0.6216, 0.7768], ["O", 0.7706, 0.9364, 0.7434], ["Mg", 0.426, 0.093, 0.8155], ["O", 0.056, 0.4143, 0.6053], ["O", 0.8799, 0.3982, 0.4402], ["O", 0.1206, 0.313, 0.6849], ["O", 0.0502, 0.7511, 0.5444], ["O", 0.2352, 0.4679, 0.7601], ["Mg", 0.3922, 0.4167, 0.742], ["O", 0.8719, 0.6959, 0.751], ["Al", 0.9659, 0.7478, 0.707], ["O", 0.5608, 0.7357, 0.5228], ["O", 0.0949, 0.5976, 0.8026], ["Al", 0.9208, 0.3861, 0.9282], ["O", 0.5016, 0.4015, 0.7881], ["O", 0.1804, 0.6141, 0.6055], ["Mg", 0.1407, 0.6143, 0.5022], ["Al", 0.1647, 0.2192, 0.8644], ["O", 0.239, 0.1804, 0.4685], ["O", 0.2581, 0.9281, 0.9549], ["O", 0.2964, 0.5518, 0.5296], ["O", 0.6231, 0.2141, 0.7152], ["O", 0.2354, 0.727, 0.7357], ["O", 0.6382, 0.4644, 0.8621], ["Mg", 0.8913, 0.5291, 0.4929], ["Al", 0.8543, 0.5314, 0.7666], ["O", 0.1902, 0.6424, 0.888], ["O", 0.8416, 0.3745, 0.8791], ["Al", 0.6404, 0.6179, 0.4994], ["O", 0.7619, 0.7893, 0.5851], ["O", 0.7413, 0.2574, 0.8105], ["O", 0.5498, 0.3031, 0.6398], ["O", 0.0292, 0.1282, 0.8718], ["Al", 0.4695, 0.8875, 0.668], ["Al", 0.2216, 0.4742, 0.9067], ["O", 0.723, 0.2548, 0.4777], ["O", 0.6424, 0.823, 0.891], ["O", 0.6334, 0.6196, 0.9823], ["Mg", 0.0241, 0.6395, 0.9152], ["O", 0.1235, 0.1143, 0.9824], ["Mg", 0.8811, 0.389, 0.6017], ["Al", 0.6243, 0.1021, 0.9269], ["Al", 0.2677, 0.284, 0.6652], ["Mg", 0.9273, 0.2649, 0.8133], ["Mg", 0.3885, 0.6965, 0.5131], ["O", 0.4347, 0.5936, 0.6033], ["O", 0.4461, 0.561, 0.7051], ["Mg", 0.1215, 0.4901, 0.659], ["O", 0.8941, 0.9394, 0.8884], ["O", 0.3457, 0.1657, 0.6355], ["O", 0.8417, 0.5701, 0.818], ["Al", 0.1728, 0.86, 0.5492], ["O", 0.706, 0.6318, 0.6653], ["O", 0.4174, 0.0916, 0.5486], ["O", 0.0542, 0.4642, 0.9162], ["Mg", 0.2604, 0.9313, 0.851], ["Al", 0.3633, 0.7025, 0.7037], ["Mg", 0.6203, 0.0386, 0.7343], ["O", 0.9215, 0.116, 0.7074], ["O", 0.0259, 0.5011, 0.533], ["Al", 0.0999, 0.4351, 0.7881], ["Mg", 0.3963, 0.1953, 0.9026], ["O", 0.5452, 0.307, 0.534], ["O", 0.0938, 0.8799, 0.8274], ["O", 0.0166, 0.135, 0.6337], ["Al", 0.4987, 0.8595, 0.9099], ["O", 0.9213, 0.0137, 0.5691], ["O", 0.2989, 0.431, 0.643], ["Mg", 0.7138, 0.2375, 0.662], ["O", 0.4965, 0.022, 0.9091], ["Al", 0.4844, 0.1938, 0.679], ["O", 0.4588, 0.7718, 0.9558], ["Al", 0.7865, 0.5312, 0.8662], ["Mg", 0.5709, 0.1276, 0.5155], ["Mg", 0.2582, 0.7477, 0.9453], ["O", 0.8768, 0.8709, 0.4399], ["O", 0.946, 0.2439, 0.9533], ["O", 0.3733, 0.3719, 0.446], ["O", 0.3723, 0.2738, 0.7075], ["O", 0.3736, 0.8911, 0.4366], ["Mg", 0.4007, 0.4075, 0.5134], ["O", 0.6801, 0.0245, 0.5457], ["Mg", 0.4791, 0.4775, 0.65], ["Al", 0.7008, 0.3388, 0.526], ["O", 0.3069, 0.3537, 0.5645], ["Al", 0.7598, 0.8, 0.7747], ["O", 0.8136, 0.472, 0.9565], ["O", 0.0317, 0.5739, 0.4549], ["O", 0.9545, 0.4022, 0.7675], ["Al", 0.7832, 0.102, 0.5776], ["O", 0.5156, 0.2645, 0.86], ["O", 0.6221, 0.7271, 0.7751], ["O", 0.0737, 0.73, 0.9628], ["Al", 0.3292, 0.6612, 0.86], ["O", 0.9162, 0.0695, 0.7999], ["O", 0.2458, 0.3108, 0.9011], ["O", 0.1701, 0.9685, 0.5903], ["O", 0.8965, 0.8162, 0.6615], ["Al", 0.9852, 0.2344, 0.6754], ["O", 0.09, 0.1827, 0.5426], ["O", 0.8626, 0.6673, 0.8886], ["O", 0.3851, 0.3675, 0.9864], ["Al", 0.3757, 0.7437, 0.606], ["Al", 0.8034, 0.7099, 0.63], ["O", 0.7606, 0.673, 0.4664], ["O", 0.2528, 0.7215, 0.4712], ["Mg", 0.6126, 0.8652, 0.5651], ["Mg", 0.8971, 0.8465, 0.5532], ["O", 0.8892, 0.5826, 0.6083], ["Al", 0.9835, 0.9889, 0.8447], ["Mg", 0.1273, 0.3504, 0.5546], ["O", 0.7321, 0.4959, 0.52], ["O", 0.3316, 0.7859, 0.6575], ["Mg", 0.6537, 0.3346, 0.7618], ["Al", 0.1157, 0.1038, 0.4961], ["O", 0.3524, 0.6847, 0.8067], ["Mg", 0.8353, 0.5088, 0.6818], ["O", 0.3201, 0.801, 0.5579]]}, "structure_after_r2scan": {"lattice_angstrom": [[10.88, 0.0, 0.0], [0.0, 10.88, 0.0], [0.0, 0.0, 31.99]], "sites_fractional": [["Si", 0.9601, 0.9877, 0.4247], ["Si", 0.275, 0.2585, 0.4269], ["Si", 0.9829, 0.4881, 0.4162], ["Si", 0.2693, 0.7792, 0.4262], ["Si", 0.4802, 0.9866, 0.4218], ["Si", 0.7691, 0.2864, 0.4317], ["Si", 0.4682, 0.4815, 0.4274], ["Si", 0.7829, 0.7586, 0.4256], ["Si", 0.1287, 0.365, 0.3841], ["Si", 0.3781, 0.1277, 0.3796], ["Si", 0.1184, 0.8828, 0.3864], ["Si", 0.3688, 0.6281, 0.3842], ["Si", 0.6215, 0.3803, 0.3869], ["Si", 0.8589, 0.1323, 0.3844], ["Si", 0.6276, 0.8674, 0.3867], ["Si", 0.8746, 0.6272, 0.3763], ["Si", 0.9974, 0.2452, 0.3411], ["Si", 0.2458, 0.0006, 0.3405], ["Si", 0.006, 0.7553, 0.3393], ["Si", 0.2477, 0.4987, 0.3409], ["Si", 0.5053, 0.2542, 0.3401], ["Si", 0.7437, 0.9994, 0.3412], ["Si", 0.5015, 0.7473, 0.3414], ["Si", 0.7432, 0.499, 0.3394], ["Si", 0.125, 0.125, 0.2976], ["Si", 0.375, 0.375, 0.2976], ["Si", 0.125, 0.625, 0.2976], ["Si", 0.375, 0.875, 0.2976], ["Si", 0.625, 0.125, 0.2976], ["Si", 0.875, 0.375, 0.2976], ["Si", 0.625, 0.625, 0.2976], ["Si", 0.875, 0.875, 0.2976], ["Si", 0.0, 0.0, 0.2551], ["Si", 0.25, 0.25, 0.2551], ["Si", 0.0, 0.5, 0.2551], ["Si", 0.25, 0.75, 0.2551], ["Si", 0.5, 0.0, 0.2551], ["Si", 0.75, 0.25, 0.2551], ["Si", 0.5, 0.5, 0.2551], ["Si", 0.75, 0.75, 0.2551], ["Si", 0.125, 0.375, 0.2126], ["Si", 0.375, 0.125, 0.2126], ["Si", 0.125, 0.875, 0.2126], ["Si", 0.375, 0.625, 0.2126], ["Si", 0.625, 0.375, 0.2126], ["Si", 0.875, 0.125, 0.2126], ["Si", 0.625, 0.875, 0.2126], ["Si", 0.875, 0.625, 0.2126], ["Si", 0.0, 0.25, 0.17], ["Si", 0.25, 0.0, 0.17], ["Si", 0.0, 0.75, 0.17], ["Si", 0.25, 0.5, 0.17], ["Si", 0.5, 0.25, 0.17], ["Si", 0.75, 0.0, 0.17], ["Si", 0.5, 0.75, 0.17], ["Si", 0.75, 0.5, 0.17], ["Si", 0.125, 0.125, 0.1275], ["Si", 0.375, 0.375, 0.1275], ["Si", 0.125, 0.625, 0.1275], ["Si", 0.375, 0.875, 0.1275], ["Si", 0.625, 0.125, 0.1275], ["Si", 0.875, 0.375, 0.1275], ["Si", 0.625, 0.625, 0.1275], ["Si", 0.875, 0.875, 0.1275], ["Si", 0.0017, 0.9993, 0.0879], ["Si", 0.2514, 0.2463, 0.0825], ["Si", 0.003, 0.4969, 0.0831], ["Si", 0.2543, 0.7467, 0.0851], ["Si", 0.5003, 0.9977, 0.0828], ["Si", 0.7522, 0.2489, 0.0845], ["Si", 0.506, 0.495, 0.0855], ["Si", 0.7508, 0.75, 0.0855], ["Si", 0.1262, 0.3719, 0.0374], ["Si", 0.3748, 0.1169, 0.038], ["Si", 0.1278, 0.8784, 0.0467], ["Si", 0.3841, 0.6216, 0.0433], ["Si", 0.6325, 0.3744, 0.0408], ["Si", 0.8801, 0.1204, 0.0444], ["Si", 0.6264, 0.8695, 0.0403], ["Si", 0.8789, 0.6297, 0.0433], ["Si", 0.0206, 0.214, 0.9985], ["Si", 0.2242, 0.004, 0.9972], ["Si", 0.9905, 0.7757, 0.0039], ["Si", 0.287, 0.4757, 0.0009], ["Si", 0.4893, 0.2647, 0.9998], ["Si", 0.7802, 0.9744, 0.0028], ["Si", 0.527, 0.7191, 0.9981], ["Si", 0.7412, 0.5232, 0.0008], ["O", 0.9932, 0.5944, 0.6917], ["O", 0.745, 0.0931, 0.6325], ["O", 0.7856, 0.271, 0.5667], ["O", 0.3229, 0.9407, 0.7912], ["Al", 0.6842, 0.3015, 0.8635], ["Al", 0.9083, 0.0048, 0.7471], ["Mg", 0.9623, 0.7088, 0.8187], ["O", 0.721, 0.1497, 0.8862], ["Al", 0.7864, 0.8134, 0.8783], ["Mg", 0.7133, 0.0771, 0.8239], ["O", 0.5115, 0.5358, 0.4736], ["Mg", 0.3345, 0.0115, 0.5965], ["O", 0.8212, 0.8304, 0.8231], ["O", 0.7399, 0.0421, 0.959], ["O", 0.7233, 0.4815, 0.7359], ["Al", 0.0486, 0.0839, 0.5856], ["O", 0.538, 0.2204, 0.9535], ["O", 0.5684, 0.0249, 0.793], ["Mg", 0.8879, 0.0957, 0.917], ["O", 0.1763, 0.9638, 0.5066], ["O", 0.885, 0.8749, 0.9874], ["O", 0.9873, 0.0751, 0.4642], ["Mg", 0.1717, 0.8762, 0.767], ["Al", 0.4828, 0.4202, 0.8432], ["Mg", 0.3437, 0.0222, 0.4957], ["Mg", 0.6058, 0.632, 0.7211], ["O", 0.4632, 0.8746, 0.6131], ["Al", 0.2893, 0.5018, 0.5889], ["O", 0.4901, 0.0278, 0.6864], ["O", 0.4765, 0.7968, 0.7143], ["Al", 0.0323, 0.5927, 0.5819], ["O", 0.8545, 0.3419, 0.6603], ["O", 0.2856, 0.1113, 0.8544], ["O", 0.2635, 0.5424, 0.9561], ["O", 0.3639, 0.504, 0.8697], ["Mg", 0.4634, 0.822, 0.7818], ["O", 0.0165, 0.8849, 0.7351], ["Mg", 0.4316, 0.2434, 0.5853], ["O", 0.5027, 0.0562, 0.4657], ["O", 0.3655, 0.8093, 0.8799], ["Mg", 0.8836, 0.0002, 0.654], ["O", 0.0961, 0.3043, 0.8224], ["Al", 0.2289, 0.6155, 0.7785], ["O", 0.7628, 0.9339, 0.7434], ["Mg", 0.4116, 0.0907, 0.8097], ["O", 0.0558, 0.4268, 0.6048], ["O", 0.8758, 0.3975, 0.441], ["O", 0.1106, 0.3118, 0.6852], ["O", 0.0352, 0.7518, 0.5482], ["O", 0.2284, 0.4626, 0.7616], ["Mg", 0.3832, 0.4101, 0.7421], ["O", 0.8672, 0.6939, 0.7524], ["Al", 0.9576, 0.747, 0.7073], ["O", 0.5529, 0.7355, 0.5236], ["O", 0.0903, 0.5913, 0.8052], ["Al", 0.9173, 0.3859, 0.9302], ["O", 0.4899, 0.3919, 0.789], ["O", 0.1831, 0.6267, 0.6045], ["Mg", 0.1383, 0.6075, 0.5002], ["Al", 0.1589, 0.2149, 0.8637], ["O", 0.2325, 0.1826, 0.4692], ["O", 0.2564, 0.9231, 0.9572], ["O", 0.2889, 0.5476, 0.5297], ["O", 0.6135, 0.2133, 0.7147], ["O", 0.2259, 0.7198, 0.7374], ["O", 0.6316, 0.4689, 0.8605], ["Mg", 0.884, 0.5324, 0.4926], ["Al", 0.8461, 0.5285, 0.7672], ["O", 0.1874, 0.6448, 0.8905], ["O", 0.8288, 0.378, 0.8835], ["Al", 0.6341, 0.6186, 0.5001], ["O", 0.7461, 0.7952, 0.5879], ["O", 0.7367, 0.2593, 0.8113], ["O", 0.5376, 0.3017, 0.6399], ["O", 0.0299, 0.1177, 0.8728], ["Al", 0.4508, 0.884, 0.668], ["Al", 0.2169, 0.4715, 0.907], ["O", 0.7188, 0.2558, 0.4786], ["O", 0.6358, 0.8241, 0.8908], ["O", 0.6332, 0.6188, 0.9842], ["Mg", 0.018, 0.6382, 0.9156], ["O", 0.1231, 0.1121, 0.9841], ["Mg", 0.8791, 0.3984, 0.6007], ["Al", 0.6212, 0.102, 0.9279], ["Al", 0.2572, 0.2813, 0.665], ["Mg", 0.9203, 0.2567, 0.8067], ["Mg", 0.381, 0.6954, 0.5144], ["O", 0.422, 0.593, 0.6041], ["O", 0.436, 0.5558, 0.7058], ["Mg", 0.1113, 0.4877, 0.6605], ["O", 0.8876, 0.9363, 0.8883], ["O", 0.336, 0.1631, 0.6354], ["O", 0.8392, 0.5656, 0.8188], ["Al", 0.1591, 0.8613, 0.5491], ["O", 0.6995, 0.6301, 0.6662], ["O", 0.4078, 0.0884, 0.5482], ["O", 0.0502, 0.4628, 0.9164], ["Mg", 0.2545, 0.9295, 0.8499], ["Al", 0.351, 0.6959, 0.704], ["Mg", 0.6132, 0.0374, 0.7333], ["O", 0.9135, 0.1176, 0.7087], ["O", 0.019, 0.5062, 0.533], ["Al", 0.0919, 0.4308, 0.7888], ["Mg", 0.3923, 0.1913, 0.9015], ["O", 0.5388, 0.3056, 0.5349], ["O", 0.0872, 0.876, 0.8267], ["O", 0.0077, 0.1356, 0.634], ["Al", 0.4928, 0.8599, 0.9103], ["O", 0.91, 0.0139, 0.5706], ["O", 0.2874, 0.4302, 0.6438], ["Mg", 0.7031, 0.2425, 0.661], ["O", 0.4912, 0.0223, 0.9113], ["Al", 0.4734, 0.1895, 0.6785], ["O", 0.4575, 0.7684, 0.956], ["Al", 0.7797, 0.5316, 0.8668], ["Mg", 0.5628, 0.127, 0.5159], ["Mg", 0.2514, 0.7433, 0.9463], ["O", 0.8747, 0.8703, 0.4413], ["O", 0.9455, 0.241, 0.9538], ["O", 0.3692, 0.3709, 0.4465], ["O", 0.3608, 0.2678, 0.7077], ["O", 0.3681, 0.892, 0.4386], ["Mg", 0.3948, 0.4046, 0.5135], ["O", 0.6683, 0.0249, 0.5481], ["Mg", 0.4681, 0.476, 0.6496], ["Al", 0.6943, 0.3394, 0.5266], ["O", 0.2987, 0.3506, 0.5651], ["Al", 0.7521, 0.7985, 0.7747], ["O", 0.8188, 0.4702, 0.962], ["O", 0.0261, 0.573, 0.4546], ["O", 0.9482, 0.4011, 0.7662], ["Al", 0.7726, 0.104, 0.5788], ["O", 0.5147, 0.2687, 0.8633], ["O", 0.6149, 0.725, 0.7747], ["O", 0.0679, 0.7264, 0.9642], ["Al", 0.324, 0.6608, 0.8612], ["O", 0.9089, 0.0661, 0.7999], ["O", 0.2399, 0.3074, 0.9002], ["O", 0.1583, 0.9681, 0.5907], ["O", 0.8863, 0.8169, 0.6628], ["Al", 0.9749, 0.2343, 0.6755], ["O", 0.0798, 0.184, 0.543], ["O", 0.8534, 0.6656, 0.8903], ["O", 0.3833, 0.366, 0.9885], ["Al", 0.3373, 0.7333, 0.607], ["Al", 0.7939, 0.7115, 0.6307], ["O", 0.7565, 0.6751, 0.468], ["O", 0.2469, 0.7213, 0.4718], ["Mg", 0.594, 0.8651, 0.5673], ["Mg", 0.8781, 0.8484, 0.5537], ["O", 0.8855, 0.5909, 0.6079], ["Al", 0.9769, 0.9844, 0.8446], ["Mg", 0.1181, 0.353, 0.5538], ["O", 0.726, 0.4968, 0.5211], ["O", 0.312, 0.7821, 0.6596], ["Mg", 0.6436, 0.3311, 0.7622], ["Al", 0.1085, 0.1063, 0.4962], ["O", 0.3466, 0.6805, 0.8077], ["Mg", 0.8277, 0.5089, 0.6825], ["O", 0.3052, 0.8003, 0.5575]]}, "definitions": "The barrier for holes is the channel's valence edge less the insulator's, and that for electrons is the insulator's conduction edge less the channel's. By our own rule, the glass's valence edge passes over one filled level for every 20 anions, which in oxides usually puts it 0.2 to 0.7 eV under the highest, and with nitrogen can put it further. Its conduction edge passes over up to as many empty levels that are spread over fewer than ten atoms.", "run_times": ["r²SCAN and HSE06 on the channel's crystal in our DFT code (8 atoms): 26 s on 16 vCPUs (Intel Xeon).", "melt, quench and vibrations of the glass with PET-MAD, 6 runs (126 atoms): 1,269 to 2,663 s each on 4 vCPUs (AMD EPYC, Intel Xeon).", "r²SCAN relaxation of the glass in our DFT code, 6 runs (126 atoms): 90 to 244 s each on 16 vCPUs (AMD EPYC, Intel Xeon).", "levels of the glass in our DFT code, once with HSE06 and twice with dielectric-dependent PBE0, 6 runs (126 atoms): 185 to 324 s each on 16 vCPUs (AMD EPYC).", "melt and quench of the insulator on the channel with PET-MAD, 10 runs (248 atoms): 1,133 to 1,748 s each on 16 vCPUs (AMD EPYC).", "r²SCAN relaxation of the stack in our DFT code, 10 runs (248 atoms): 90 to 216 s each on 16 vCPUs (AMD EPYC, Intel Xeon)."]}